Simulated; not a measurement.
{"formula": "Sr2YNi9", "space_group": "R-3m", "property": "Bader charges", "method": {"name": "r²SCAN, with Bader's analysis of the density", "program": "our DFT code", "known_error": "In our tests on over 100 crystals, our DFT code's and VASP's mean charges of an element differed by 0.01 e in the median, and by about 0.3 e at most, in perchlorates, where our DFT code's match a calculation with all the electrons."}, "notes": ["Sites are numbered by element in the order of the structure's list, and are given only where an element's atoms differ by 0.05 e or more.", "A Bader charge is not an oxidation state: in a salt it's usually smaller, and in an alloy it also counts how the atoms share the space.", "Our own script averages the atoms' charges, and gives any maximum of the density on a bond between two like atoms of a non-metal or metalloid to those atoms.", "Electrons between the atoms, as in an electride, count as an atom's unless the density has a maximum there.", "The remaining notes are on the crystal's structure and ground state.", "r²SCAN can give a metal moments that are too large, or that the real one lacks, and can choose the wrong order."], "caution": "The crystal's structure or ground state is in some doubt; see the notes after the results.", "structure": {"cell": {"a": 4.985, "c": 24.922}, "sites": [["Sr", "6c", 0, 0, 0.1403], ["Y", "3a", 0, 0, 0], ["Ni", "3b", 0, 0, 0.5], ["Ni", "6c", 0, 0, 0.3322], ["Ni", "18h", 0.1648, 0.8352, 0.4102]], "relaxed_in": "r²SCAN", "starting_structure": "a calculated one from the Alexandria database"}, "values": {"mean_charges_e": {"Sr": 1.17, "Y": 1.73, "Ni": -0.45}, "charges_of_unlike_sites_e": {"Ni1": -0.62, "Ni2": -0.34, "Ni3": -0.46}, "mean_basin_volumes_Å3": {"Sr": 16.2, "Y": 14.5, "Ni": 14.6}}, "ground_state": {"method": "r²SCAN", "program": "our DFT code", "energy_above_hull_meV_per_atom": 84, "magnetic_order": "ferromagnetic", "kind_of_order_is_decided_in_this_method": false}, "notes_on_the_results": {"notes": ["The remaining notes are on the crystal's structure and ground state.", "The magnetic order is undecided, since the lowest states are too close to rank with confidence."]}, "run_times": {"this_property": ["Our DFT code, r²SCAN single point with Bader charges (12 atoms, 512 k-points, spin-polarised): 26 s on 16 vCPUs (AMD EPYC)."]}}